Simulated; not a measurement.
{"formula": "C14H19NO", "space_group": "C2", "property": "Bader charges", "method": {"name": "r²SCAN+rVV10, with Bader's analysis of the density", "program": "our DFT code", "known_error": "In our tests on over 100 crystals, our DFT code's and VASP's mean charges of an element differed by 0.01 e in the median, and by about 0.3 e at most, in perchlorates, where our DFT code's match a calculation with all the electrons."}, "notes": ["Sites are numbered by element in the order of the structure's list, and are given only where an element's atoms differ by 0.05 e or more.", "A Bader charge is not an oxidation state: in a salt it's usually smaller, and in an alloy it also counts how the atoms share the space.", "Our own script averages the atoms' charges, and gives any maximum of the density on a bond between two like atoms of a non-metal or metalloid to those atoms.", "The remaining notes are on the crystal's structure and ground state.", "In a crystal of molecules, the gap in r²SCAN+rVV10 was typically 35 to 45% narrower than by G₀W₀ in our tests."], "values": {"mean_charges_e": {"C": 0.08, "H": 0.07, "O": -1.27, "N": -1.33}, "charges_of_unlike_sites_e": {"C1": -0.05, "C2": -0.03, "C3": -0.01, "C4": -0.06, "C5": -0.03, "C6": -0.07, "C7": -0.05, "C8": -0.02, "C9": -0.02, "C10": -0.07, "C11": -0.06, "C12": 0.1, "C13": -0.02, "C14": 1.56, "H1": 0.03, "H2": 0.0, "H3": -0.01, "H4": -0.01, "H5": 0.08, "H6": 0.04, "H7": 0.04, "H8": 0.08, "H9": 0.0, "H10": 0.03, "H11": 0.0, "H12": 0.0, "H13": 0.01, "H14": 0.06, "H15": 0.07, "H16": 0.01, "H17": 0.43, "H18": 0.52, "H19": 0.03}, "mean_basin_volumes_Å3": {"C": 9.7, "H": 6.4, "O": 17.2, "N": 16.8}}, "structure": {"cell": {"a": 6.824, "b": 9.505, "c": 18.213, "beta": 91.03}, "sites": [["C", "4c", 0.0357, 0, 0.2067], ["C", "4c", 0.0266, 0.4316, 0.1352], ["C", "4c", 0.0395, 0.1696, 0.3063], ["C", "4c", 0.1324, 0.0666, 0.2647], ["C", "4c", 0.138, 0.2418, 0.3687], ["C", "4c", 0.1547, 0.2023, 0.7125], ["C", "4c", 0.1443, 0.7607, 0.6291], ["C", "4c", 0.1579, 0.0329, 0.8128], ["C", "4c", 0.1569, 0.8358, 0.9062], ["C", "4c", 0.2332, 0.6536, 0.5793], ["C", "4c", 0.2507, 0.1354, 0.7707], ["C", "4c", 0.2404, 0.4691, 0.1197], ["C", "4c", 0.252, 0.0785, 0.9422], ["C", "4c", 0.244, 0.6857, 0.4997], ["H", "4c", 0.0173, 0.3563, 0.1803], ["H", "4c", 0.0604, 0.5239, 0.8512], ["H", "4c", 0.0409, 0.3833, 0.9136], ["H", "4c", 0.0087, 0.8577, 0.9247], ["H", "4c", 0.0505, 0.3205, 0.3962], ["H", "4c", 0.0638, 0.721, 0.6754], ["H", "4c", 0.115, 0.921, 0.1764], ["H", "4c", 0.0825, 0.8533, 0.6031], ["H", "4c", 0.1003, 0.1087, 0.9523], ["H", "4c", 0.0996, 0.6658, 0.2159], ["H", "4c", 0.1496, 0.7565, 0.8627], ["H", "4c", 0.1844, 0.5363, 0.0068], ["H", "4c", 0.1669, 0.6731, 0.0723], ["H", "4c", 0.2304, 0.2819, 0.681], ["H", "4c", 0.2188, 0.5433, 0.5933], ["H", "4c", 0.2385, 0.7906, 0.9526], ["H", "4c", 0.2447, 0.0881, 0.5988], ["H", "4c", 0.2429, 0.4729, 0.4769], ["H", "4c", 0.2172, 0.5367, 0.7225], ["O", "4c", 0.2473, 0.3079, 0.5242], ["N", "4c", 0.2443, 0.5729, 0.4558]], "relaxed_in": "r²SCAN+rVV10", "starting_structure": "a measured one from the Crystallography Open Database"}, "ground_state": {"method": "r²SCAN+rVV10", "program": "our DFT code", "energy_above_hull_meV_per_atom": 113, "magnetic_order": "none"}, "notes_on_the_results": {"notes": ["The remaining notes are on the crystal's structure and ground state.", "Its volume ends 7% smaller than in the measured structure from which it began. The calculation leaves out thermal and zero-point expansion."]}, "run_times": {"this_property": ["Our DFT code, r²SCAN+rVV10 single point with Bader charges (70 atoms, 64 k-points): 50 s on 16 vCPUs (Intel Xeon)."]}}